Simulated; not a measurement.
{"formula": "MoFeNiRh", "space_group": "I-4m2", "property": "optical response and colour of a metal", "method": {"name": "r²SCAN", "program": "dft", "known_error": "In our tests on 21 metals, its reflectance near 633 nm missed the measured one by 4 percentage points in the median, but by 19 to 28 in copper, TiN and AuAl₂, and in an earlier test by 38 in VN."}, "notes": ["The spectrum is that of independent particles, without local fields or spin–orbit coupling. The free electrons' damping isn't calculated, but taken as 0.1 eV. The transitions between bands are smeared by 0.1 eV, and their lifetimes, which would smooth peaks and dips, are left out.", "A reflectance is a flat surface's at normal incidence, and the colour is that of its mirror reflection in daylight. They and ε are means over polarisations. The film is free-standing and has that mean ε, and the sunlight is AM1.5G. The sphere is far smaller than the wavelength, and a value for a range is a mean over photon energy.", "These are the figures of the magnetic order that is given, and can change much with that order. The plasma energy and colour can be far off if the moments are false.", "The lowest plasmon is taken as the first energy at which ε₁ rises through zero with an ε₂ under 2, or under 5 if that zero is sharp. The strongest peak of energy loss can lie far higher. Over 8 eV ε₁ often grazes zero, so the plasmon can be many eV wide, and another zero could have counted. Its energy hasn't been tested against measurement.", "The remaining notes are on the crystal's structure and ground state.", "r²SCAN puts the magnetic metals Cr, Fe and Co too low in energy beside many of their compounds, so one that has been made can seem unstable, most of all where that element is among its competing phases.", "r²SCAN can give a metal moments that are too large, or that the real one lacks, and can choose the wrong order."], "values": {"unscreened_plasma_energy_of_free_electrons_eV": 4.51, "least_unscreened_plasma_energy_over_polarisations_eV": 4.11, "polarisation_of_plasmon_and_onset": "across c", "lowest_plasmon_eV": 13.68, "interband_onset_eV": null, "reflectance_percent": {"450 nm": 64, "550 nm": 61, "633 nm": 62, "650 nm": 63}, "permittivity_at_633_nm": {"ε1": 2.1, "ε2": 37}, "interband_ε2": {"0.5 eV": 41, "0.75 eV": 54, "1 eV": 49, "1.25 eV": 46, "1.5 eV": 46, "2 eV": 36, "3 eV": 34, "5 eV": 8.6}, "colour_CIELAB": {"L*": 83, "a*": 1, "b*": -1, "C*": 2}, "sunlight_absorbed_by_an_opaque_piece_percent": 36, "daylight_through_a_10_nm_film_percent": 11, "width_of_hyperbolic_range_eV": 0.0, "absorption_of_a_small_sphere_in_water_um2_per_um3": {"400 to 700 nm": 7.2, "700 to 1350 nm": 2.8}, "mean_interband_ε2_from_800_to_2500_nm": 49}, "structure": {"cell": {"a": 3.703, "c": 7.517}, "sites": [["Mo", "2a", 0, 0, 0], ["Fe", "2b", 0, 0, 0.5], ["Ni", "2c", 0, 0.5, 0.25], ["Rh", "2d", 0, 0.5, 0.75]], "relaxed_in": "r²SCAN", "starting_structure": "a calculated one from the Alexandria database"}, "ground_state": {"method": "r²SCAN", "program": "dft", "energy_above_hull_meV_per_atom": 89, "magnetic_order": "ferromagnetic"}, "notes_on_the_results": {"notes": ["The free electrons' plasma energy is 4.51 eV (4.7 across c and 4.1 along c). The plasmon is given for light polarised across c, where the crystal conducts best. That polarisation's ε₁ first rises through zero at 0.52 eV, but with an ε₂ of 55 that is too damped to count as a plasmon. The lowest zero that is sharp, or has little loss, is the plasmon at 13.68 eV.", "Up to 8 eV, the mean ε₂ of the transitions between bands has a local peak of 54 at 0.8 eV. For light polarised across c, the ε₂ of the transitions between bands is already over 1 at 0.3 eV, the lowest energy that is looked at, so no onset is given. A clear window, in which it stays under 1 just above the plasmon, is looked for only where the plasmon lies under 5 eV.", "At 633 nm, by axis, ε is −1.1 + 40i across c and 8.4 + 32i along c. Depending on the polarisation, it reflects 65% across c and 58% along c, a contrast of 7 points.", "The absorption of a small sphere of it in water has no strong, clear peak between 0.5 and 5 eV, but rises to 54 μm² per μm³ by 5 eV. The sphere's plasmon needs ε₁ near −3.5 and a small ε₂.", "From 1.89 eV to 2.91 eV, ε₁ is negative for one polarisation and positive for another. But to count as hyperbolic it has to be larger in size than ε₂ in both, and no such range is 0.05 eV wide. Within that stretch it comes nearest at 2.71 eV, where ε is −5.8 + 32i across c and 7.2 + 39i along c."]}, "run_times": {"this_property": ["r²SCAN single point with independent-particle optics (4 atoms, 3,888 k-points, 972-point k-mesh for the optics, 73 bands, k·p interpolation between the k-points, spin-polarised): 2.1 min on 4 vCPUs (AMD EPYC)."]}}